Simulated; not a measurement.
{"formula": "Pd4InBi", "space_group": "C2/m", "property": "electric field gradients and quadrupole couplings", "method": {"name": "r²SCAN", "program": "our DFT code", "known_error": "In our tests on 74 crystals, 83 quadrupole couplings of various elements lay typically 10% from the measured ones, and within 25% four times in five, though small ones can be far off."}, "notes": ["The gradients are for atoms at rest. Vzz is the tensor's principal value of largest size. A coupling is the size of eQVzz/h, for the isotope's tabulated quadrupole moment Q (Stone, IAEA, INDC(NDS)-0833, 2021, and for Bi arXiv:2503.19488). A site's number counts its element's sites in the structure's order. The gradients are calculated with harder PAW data than usual, which can change the gradients at elements other than Bi by about a tenth.", "Spin–orbit coupling is left out, which can move the gradients at and beside In and Bi. In our tests it moved some heavy elements' by next to nothing, and Bi's in Bi₂Se₃ by over half."], "caution": "Some of these results are doubtful; see the notes after them.", "values": {"sites": {"Pd1": {"Vzz_1e21_V_per_m2": -1.31, "asymmetry": 0.66, "isotope": "105Pd", "quadrupole_coupling_size_MHz": 20.8, "highest_NQR_line_MHz": 5.83}, "Pd2": {"Vzz_1e21_V_per_m2": -2.76, "asymmetry": 0.0, "isotope": "105Pd", "quadrupole_coupling_size_MHz": 44.0, "highest_NQR_line_MHz": 13.2}, "In": {"Vzz_1e21_V_per_m2": 5.98, "asymmetry": 0.34, "isotope": "115In", "quadrupole_coupling_size_MHz": 112, "highest_NQR_line_MHz": 18.4}, "Bi": {"Vzz_1e21_V_per_m2": -28.5, "asymmetry": 0.18, "Vzz_axis": "towards a neighbouring Pd", "isotope": "209Bi", "quadrupole_coupling_size_MHz": 291, "highest_NQR_line_MHz": 48.3}}}, "structure": {"cell": {"a": 9.339, "b": 3.541, "c": 6.956, "beta": 112.68}, "sites": [["Pd", "4i", 0.3252, 0, 0.6857], ["Pd", "4i", 0.3418, 0, 0.1502], ["In", "2a", 0, 0, 0], ["Bi", "2c", 0, 0, 0.5]], "relaxed_in": "r²SCAN", "starting_structure": "a calculated one from the Alexandria database"}, "ground_state": {"method": "r²SCAN", "program": "our DFT code", "energy_above_hull_meV_per_atom": 87, "magnetic_order": "none"}, "notes_on_the_results": {"notes": ["By Löwdin's projections, Bi's p orbital along the axis of Vzz holds 1.10 electrons, and the two across it 0.99 each on average. These counts move charge from anions to cations, so they compare only between sites with like neighbours, and to about 0.03 electron. In our tests an imbalance of under 0.2 electron followed the gradient poorly.", "The gradient at Pd1 and Pd2 is what is left of large parts that cancel. In our repeats of gradients over 0.3 × 10²¹ V/m² that passed our other checks, our DFT code's and VASP's sizes differed by over a quarter at 3 of 36 sites of Pd and 12 of 55 of Pt.", "At Pd1, Pd2 and In, a coarser mesh of k-points may change the gradient by up to a quarter, or by 0.04 × 10²¹ V/m² where it is small."]}, "run_times": {"this_property": ["Our DFT code, r²SCAN single point with electric field gradients, 2 runs (6 atoms, 800 eV cutoff): 42 s (1,728 k-points) and 57 s (3,840 k-points) on 16 vCPUs (AMD EPYC).", "Our DFT code, r²SCAN single point (6 atoms, 864 k-points): 40 s on 4 vCPUs (AMD EPYC).", "Together these used 29 vCPU-minutes."]}}